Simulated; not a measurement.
{"formula": "NH4La(C2O4)2", "space_group": "P2_1/c", "property": "Bader charges", "method": {"name": "r²SCAN+rVV10, with Bader's analysis of the density", "program": "our DFT code", "known_error": "In our tests on over 100 crystals, our DFT code's and VASP's mean charges of an element differed by 0.01 e in the median, and by about 0.3 e at most, in perchlorates, where our DFT code's match a calculation with all the electrons."}, "notes": ["A Bader charge is not an oxidation state: in a salt it's usually smaller, and in an alloy it also counts how the atoms share the space.", "Our own script averages the atoms' charges, and gives any maximum of the density on a bond between two like atoms of a non-metal or metalloid to those atoms.", "The remaining notes are on the crystal's structure and ground state.", "The gap in r²SCAN+rVV10 is typically 20 to 30% too narrow, by our tests."], "structure": {"cell": {"a": 5.452, "b": 15.59, "c": 8.844, "beta": 89.61}, "sites": [["N", "4e", 0.0867, 0.1311, 0.318], ["H", "4e", 0.0202, 0.6343, 0.2772], ["H", "4e", 0.0165, 0.6059, 0.0938], ["H", "4e", 0.1446, 0.1919, 0.3475], ["H", "4e", 0.2372, 0.0933, 0.2991], ["La", "4e", 0.4265, 0.5988, 0.6866], ["C", "4e", 0.0943, 0.0297, 0.9623], ["C", "4e", 0.3302, 0.7254, 0.3863], ["C", "4e", 0.4005, 0.5279, 0.0394], ["C", "4e", 0.4323, 0.2374, 0.5435], ["O", "4e", 0.042, 0.0648, 0.8399], ["O", "4e", 0.2383, 0.7342, 0.7785], ["O", "4e", 0.2463, 0.6573, 0.4427], ["O", "4e", 0.241, 0.561, 0.9563], ["O", "4e", 0.2954, 0.0379, 0.0307], ["O", "4e", 0.3445, 0.2238, 0.9317], ["O", "4e", 0.3465, 0.1706, 0.6022], ["O", "4e", 0.4169, 0.5357, 0.1806]], "relaxed_in": "r²SCAN+rVV10", "starting_structure": "a calculated one from the Materials Project"}, "values": {"mean_charges_e": {"N": -1.17, "H": 0.5, "La": 2.31, "C": 1.74, "O": -1.26}, "mean_basin_volumes_Å3": {"N": 15.3, "H": 2.6, "La": 17.4, "C": 5.0, "O": 15.6}}, "ground_state": {"method": "r²SCAN+rVV10", "program": "our DFT code", "energy_above_hull_meV_per_atom": 50, "magnetic_order": "none"}, "run_times": {"this_property": ["Our DFT code, r²SCAN+rVV10 single point with Bader charges (72 atoms, 56 k-points): 55 s on 16 vCPUs (AMD EPYC)."]}}